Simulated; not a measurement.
{"formula": "BaSn4Sb2", "space_group": "R-3m", "property": "plasma frequency and Fermi velocity", "method": {"name": "r²SCAN+rVV10", "program": "The DFT code and BoltzTraP2 26.3.1", "known_error": "In our tests on 28 metals, its plasma frequencies missed the measured ones by 13% in the median and were mostly too high, most of all in the magnets Fe and FeSn, at 1.7 and 2.6 times the measured."}, "notes": ["BoltzTraP2 interpolated the bands from 728 irreducible k-points. The sums over the Fermi surface are at 300 K, without spin–orbit coupling. The plasma frequency is Drude's, unscreened. All electrons are taken to have one mean free path λ, which isn't calculated. Correlations that make electrons heavier are left out."], "values": {"plasma_frequency_eV": 4.09, "rms_fermi_velocity_1e5_m_per_s": 7.69, "resistivity_times_mean_free_path_1e-16_ohm_m2": 24.0, "lowest_plasma_frequency_eV": 2.81, "highest_plasma_frequency_eV": 4.6, "resistivity_times_mean_free_path_along_best_axis_1e-16_ohm_m2": 19.1, "resistivity_times_mean_free_path_along_worst_axis_1e-16_ohm_m2": 48.4}, "structure": {"cell": {"a": 5.196, "c": 28.944}, "sites": [["Ba", "3a", 0, 0, 0], ["Sn", "6c", 0, 0, 0.1664], ["Sn", "6c", 0, 0, 0.4355], ["Sb", "6c", 0, 0, 0.2681]], "relaxed_in": "r²SCAN+rVV10", "starting_structure": "a calculated one from the Alexandria database"}, "ground_state": {"method": "r²SCAN+rVV10", "program": "dft", "energy_above_hull_meV_per_atom": 158, "magnetic_order": "none"}, "notes_on_the_results": {"notes": ["The plasma frequency is 4.60 eV in the ab plane and 2.81 along c, with a root mean square of 4.09. On their own k-mesh, these sums have 0.35 states per eV and atom at the Fermi level.", "The resistivity times λ is 19.1 × 10⁻¹⁶ Ω m² in the ab plane and 48.4 along c, with a harmonic mean of 24.0."]}, "run_times": {"this_property": ["r²SCAN+rVV10 single point with band energies (7 atoms, 242 k-points, bands at 48 k-points): 24 s on 4 vCPUs (Intel Xeon).", "r²SCAN+rVV10 single point with band energies, 6 runs (7 atoms, 242 k-points): from 16 s (bands at 132 k-points) to 34 s (bands at 320 k-points) on 16 vCPUs, summing to 2.4 min.", "BoltzTraP2, band interpolation and Boltzmann transport, 4 runs (7 atoms, 6 bands): from 6 s (48 irreducible k-points) to 10 s (728 irreducible k-points) on 4 vCPUs (AMD EPYC), summing to 33 s.", "Together these used 41 vCPU-minutes."]}}